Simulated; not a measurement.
{"formula": "PdP2", "space_group": "Pa-3", "property": "elastic stiffness", "method": {"name": "r²SCAN, from the stresses under strains of about 1% with the atoms relaxed, at 0 K", "program": "dft", "known_error": "In our tests of r²SCAN on semiconductors and insulators without moments, the bulk modulus was typically 6% from the measured one (167 crystals), and the shear modulus 4%, mostly too high (57). The strained cells have tetrahedra with Blöchl's correction."}, "notes": ["The constants are the independent ones, in Voigt's notation.", "The first three moduli are a polycrystal's, as Hill's means of Reuss's and Voigt's bounds, and they give the sound speeds and the Debye temperature. The hydrostatic bulk modulus is a single crystal's, in the limit of zero pressure. The minimum conductivity is Cahill's estimate of what vibrations alone would carry in the same solid fully disordered, at high temperature, and isn't the crystal's.", "An elastically stable crystal can still have unstable vibrations."], "caution": "The crystal's structure or ground state is in some doubt; see the notes after the results.", "structure": {"cell": {"a": 5.741}, "sites": [["Pd", "4a", 0, 0, 0], ["P", "8c", 0.3907, 0.3907, 0.3907]], "relaxed_in": "r²SCAN", "starting_structure": "a calculated one from the Alexandria database"}, "values": {"bulk_modulus_GPa": 152, "shear_modulus_GPa": 98.9, "young_modulus_GPa": 244, "poisson_ratio": 0.23, "elastically_stable": true, "elastic_constants_GPa": {"C11": 341, "C12": 58.0, "C44": 77.7}, "density_g_per_cm3": 5.91, "hydrostatic_bulk_modulus_GPa": 152, "bulk_modulus_bounds_GPa": [152, 152], "shear_modulus_bounds_GPa": [94.7, 103], "universal_anisotropy_index": 0.44, "bulk_over_shear_modulus": 1.54, "young_moduli_along_x_y_z_GPa": [324, 324, 324], "linear_compressibilities_along_x_y_z_per_TPa": [2.19, 2.19, 2.19], "longitudinal_sound_speed_km_per_s": 6.93, "transverse_sound_speed_km_per_s": 4.09, "mean_sound_speed_km_per_s": 4.53, "debye_temperature_K": 538, "minimum_lattice_thermal_conductivity_W_per_m_K": 1.3}, "measured": ["Measured on PdP2 (NiP2 type, C2/c): density 5.631 g/cm³ (calculated from the unit cell)."], "ground_state": {"method": "r²SCAN", "program": "dft", "energy_above_hull_meV_per_atom": 59, "magnetic_order": "none"}, "notes_on_the_results": {"notes": ["The remaining notes are on the crystal's structure and ground state.", "The crystal lies 59 meV per atom above another structure of this formula, one from the Materials Project in space group C2/c.", "In r²SCAN, a gap as narrow as this crystal's is often half the real one, or less."]}, "run_times": {"this_property": ["r²SCAN relaxation in a fixed cell for the elastic constants, 2 runs (12 atoms, 12×12×12 k-mesh): 23 s (3 steps) and 61 s (4 steps) on 16 vCPUs."]}}